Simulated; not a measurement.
{"formula": "NbAsSe5", "space_group": "P2_1/m", "property": "plasma frequency and Fermi velocity", "method": {"name": "r²SCAN+rVV10", "program": "The DFT code and BoltzTraP2 26.3.1", "known_error": "In our tests on 28 metals, its plasma frequencies missed the measured ones by 13% in the median and were mostly too high, most of all in the magnets Fe and FeSn, at 1.7 and 2.6 times the measured."}, "notes": ["BoltzTraP2 interpolated the bands from 480 irreducible k-points. The sums over the Fermi surface are at 300 K, without spin–orbit coupling. The plasma frequency is Drude's, unscreened. All electrons are taken to have one mean free path λ, which isn't calculated. Correlations that make electrons heavier are left out."], "values": {"plasma_frequency_eV": 1.76, "rms_fermi_velocity_1e5_m_per_s": 3.07, "resistivity_times_mean_free_path_1e-16_ohm_m2": 52.2, "lowest_plasma_frequency_eV": 0.8, "highest_plasma_frequency_eV": 2.71, "resistivity_times_mean_free_path_along_best_axis_1e-16_ohm_m2": 23.1, "resistivity_times_mean_free_path_along_worst_axis_1e-16_ohm_m2": 221}, "structure": {"cell": {"a": 9.292, "b": 3.589, "c": 10.565, "beta": 114.52}, "sites": [["Nb", "2e", 0.0893, 0.25, 0.3616], ["As", "2e", 0.3274, 0.25, 0.9035], ["Se", "2e", 0.1135, 0.25, 0.628], ["Se", "2e", 0.4963, 0.25, 0.1586], ["Se", "2e", 0.6784, 0.25, 0.5108], ["Se", "2e", 0.789, 0.25, 0.7548], ["Se", "2e", 0.8749, 0.25, 0.0875]], "relaxed_in": "r²SCAN+rVV10", "starting_structure": "a calculated one from the Open Quantum Materials Database"}, "ground_state": {"method": "r²SCAN+rVV10", "program": "dft", "energy_above_hull_meV_per_atom": 28, "magnetic_order": "none"}, "notes_on_the_results": {"notes": ["The plasma frequency is 2.71 eV along b, 1.14 at 8° from a and 0.80 at 8° from the normal to the ab plane, with a root mean square of 1.76. On their own k-mesh, these sums have 0.29 states per eV and atom at the Fermi level.", "The resistivity times λ is 23.1 × 10⁻¹⁶ Ω m² along b, 103 at 11° from a and 221 at 11° from the normal to the ab plane, with a harmonic mean of 52.2."]}, "run_times": {"this_property": ["r²SCAN+rVV10 single point with band energies, 5 runs (14 atoms, 144 k-points): from 15 s (bands at 78 k-points) to 45 s (bands at 320 k-points) on 16 vCPUs (AMD EPYC), summing to 2.5 min.", "BoltzTraP2, band interpolation and Boltzmann transport, 3 runs (14 atoms): from 3 s (4 bands, 78 irreducible k-points) to 3 s (5 bands, 480 irreducible k-points) on 4 vCPUs (AMD EPYC), summing to 9 s.", "Together these used 41 vCPU-minutes."]}}